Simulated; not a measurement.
{"formula": "SrCaPI", "space_group": "R3m", "property": "relaxed structure and formation energy", "method": {"name": "r²SCAN+rVV10", "program": "dft"}, "notes": ["A learned potential took the relaxation's first steps, and DFT finished it. No distortion of lower symmetry was looked for, except any that an order of spins or orbitals brings, so the crystal may be unstable against one.", "The values with spin–orbit coupling rest on a further run, with no atom moved. All the others leave it out.", "The hull is built from a list of measured and predicted phases of these elements, in the same method. Most of those were relaxed by a learned potential and then loosely by DFT, which in a few left the potential's cell as it was.", "Our list of phases has no other structure of this formula, so none was compared.", "The gap in r²SCAN+rVV10 is typically 20 to 30% too narrow, by our tests."], "values": {"formation_energy_eV_per_atom": -1.658, "energy_above_hull_meV_per_atom": 7, "cohesive_energy_eV_per_atom": 3.95, "band_gap_eV": 1.87, "gap_is_direct": false, "least_direct_gap_eV": 2.05, "density_g_per_cm3": 3.75, "volume_Å3_per_atom": 31.64, "magnetic_order": "none", "formation_energy_with_spin_orbit_eV_per_atom": -1.65, "band_gap_with_spin_orbit_eV": 1.83, "least_direct_gap_with_spin_orbit_eV": 2.05, "dimensions_of_bonding": 3, "is_polar": true, "nearest_neighbours_Å": {"Ca–P": 2.87, "Sr–P": 2.99, "Ca–I": 3.4}, "neighbours": {"Sr": "3 P at 2.99 Å and 3 I at 3.48 Å [SrP₃I₃ octahedron, angles 78 to 95°]", "Ca": "3 P at 2.87 Å and 3 I at 3.40 Å [CaP₃I₃ octahedron, angles 80 to 100°]", "P": "3 Ca at 2.87 Å and 3 Sr at 2.99 Å", "I": "3 Ca at 3.40 Å and 3 Sr at 3.48 Å"}, "shortest_distances_of_other_pairs_Å": {"Sr–Ca": 3.87}, "lowest_mixture_of_other_formulas": [{"formula": "Ca2PI", "space_group": "R-3m", "share_of_atoms": 0.5, "formation_energy_eV_per_atom": -1.647, "structure_is_from": "the Materials Project"}, {"formula": "Sr2PI", "space_group": "R-3m", "share_of_atoms": 0.5, "formation_energy_eV_per_atom": -1.682, "structure_is_by_analogy": true}], "energy_above_that_mixture_meV_per_atom": 7}, "structure": {"cell": {"a": 4.393, "c": 22.712}, "sites": [["Sr", "3a", 0, 0, 0], ["Ca", "3a", 0, 0, 0.4621], ["P", "3a", 0, 0, 0.7363], ["I", "3a", 0, 0, 0.2285]], "relaxed_in": "r²SCAN+rVV10", "before_relaxation": {"source": "a calculated one from the Open Quantum Materials Database", "space_group": "R3m", "cell": {"a": 4.409, "c": 23.11}, "sites": [["Sr", "3a", 0, 0, 0], ["Ca", "3a", 0, 0, 0.4609], ["P", "3a", 0, 0, 0.736], ["I", "3a", 0, 0, 0.2288]]}}, "notes_on_the_results": {"notes": ["Through its 3 P and 3 I, Sr shares edges with 6 Sr and 6 Ca, and corners with 6 Ca. Through its 3 P and 3 I, Ca shares edges with 6 Sr and 6 Ca, and corners with 6 Sr.", "The formation energy is relative to fcc Sr (ferromagnetic in r²SCAN+rVV10, unlike the real metal; the moments lower that metal by about 8 meV per Sr atom), fcc Ca, black P (measured enthalpies usually start from red P or else from white P, which lies higher) and solid I₂.", "No moments survive from a start with parallel spins.", "The band gap is indirect, from Γ to the zone-boundary point k = (0, 0.5, 1). The least direct gap lies at the zone-boundary point k = (0, 0.5, 1). Here k is in the reciprocal axes of the conventional cell."], "on_the_method": {"known_error": "On compounds with a large volume per atom in our tests, it missed measured formation enthalpies by 0.06 eV per atom and volumes by 1.7% on average. Its competing phases and elements may have used any of our builds. Put on one zero, their energies agreed within 0.13 meV per atom in nine of ten, but about one magnetic run in fifty ended in another state."}}, "run_times": {"relaxation_and_ground_state": ["The learned potential PET-MAD, first guess at the structure, which DFT may not use (4 atoms): 13 s on 4 vCPUs (Intel Xeon).", "r²SCAN+rVV10 single point, 3 runs (4 atoms): from 6 s (49 k-points) to 9 s (338 k-points) on 4 vCPUs (Intel Xeon), summing to 22 s.", "r²SCAN+rVV10 relaxation (4 atoms, 75 k-points, 5 steps): 4 s on 4 vCPUs (AMD EPYC).", "r²SCAN+rVV10 single point with band energies, 2 runs (4 atoms, 81 k-points): 4 s (bands at 8 k-points) and 7 s (bands at 69 k-points) on 4 vCPUs (AMD EPYC).", "r²SCAN+rVV10+SOC single point with band energies (4 atoms, 49 k-points, bands at 10 k-points): 12 s on 4 vCPUs (Intel Xeon).", "Together these used 4.1 vCPU-minutes."]}}